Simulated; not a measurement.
{"title": "HF adding across the Si–N back bond (to *NH) of (*N)₂(*NH)Si(NH₂), with a neighbouring group of the surface as the proton's relay, on amorphous Si₃N₄ with 4.3 NH₂ and 4.3 NH per nm², at site 2", "sort": "addition across a back bond", "process": "chemical etching, by neutral molecules or atoms in a vacuum, with no ions, light or solvent", "equation": "(*N)₂(*NH)Si(NH₂) + HF(g) → (*N)₂SiF(NH₂)···*NH₂", "notation": "A star marks an atom that is bound to the rest of the solid, a dot a dangling bond, and (g) one molecule or atom in the gas.", "surface": "amorphous Si₃N₄ with 4.3 NH₂ and 4.3 NH per nm². The values are those of this slab's site 2 alone, and a glass's other sites can differ widely, even with the same formula.", "molecules": ["HF, hydrogen fluoride"], "series": [{"series": "A molecule breaks one of a surface atom's bonds (the etchant: HF; the surface: amorphous Si₃N₄ with 4.3 NH₂ and 4.3 NH per nm²; the site: 2; the bond: to *NH (a back bond); the atom's end groups: (NH₂); the atom's bonds to the solid: 3)", "what_changes": "the proton's relay", "here": "a group of the surface"}, {"series": "A molecule breaks one of a surface atom's bonds (the etchant: HF; the proton's relay: a group of the surface; the surface: amorphous Si₃N₄ with 4.3 NH₂ and 4.3 NH per nm²; the site: 2; the atom's end groups: (NH₂); the atom's bonds to the solid: 3; the kind of bond: one to the solid)", "what_changes": "the bond", "here": "to *NH (a back bond)"}, {"series": "A molecule breaks one of a surface atom's bonds (the etchant: HF; the proton's relay: a group of the surface; the surface: amorphous Si₃N₄ with 4.3 NH₂ and 4.3 NH per nm²; the site: 2; the bond: to *NH (a back bond); the atom's bonds to the solid: 3)", "what_changes": "the atom's end groups", "here": "(NH₂)"}, {"series": "A molecule breaks one of a surface atom's bonds (the etchant: HF; the proton's relay: a group of the surface; the atom's end groups: (NH₂); the atom's bonds to the solid: 3; the kind of bond: one to the solid)", "what_changes": "the surface and its site, and where an atom has unlike bonds the one that breaks", "here": "amorphous Si₃N₄ with 4.3 NH₂ and 4.3 NH per nm²; site 2; (*N)₂(*NH)Si(NH₂); bond to *NH (a back bond)"}], "method": {"slab": "The slab was cut from a glass that learned NEP potentials quenched from the melt, and that r²SCAN+rVV10 relaxed to zero stress. Its lower part is held, and the cut bonds there are capped with H. The learned PET-MAD-S 1.6 annealed both the glass and the slab's top, and r²SCAN+rVV10 then chose among several forms. For this record DFT relaxed all but the 39 held atoms of the slab's 105 (Si₃₁N₄₆H₂₈), in a periodic cell of 10.73 by 10.87 Å at 87° (1.16 nm²) that is 22.5 Å high. The cell's sides and the held atoms' places were set beforehand, with our DFT code, another plane-wave PAW code.", "dft": "Plane-wave PAW DFT in VASP 6.6.1, with a cutoff of 500 eV, the Γ point alone, Gaussian smearing of 0.01 eV and a dipole correction. Each gas is one molecule in a box, at the same cutoff. The PAW datasets are VASP's F_GW_new, H_GW, N_GW_new and Si, whose projectors are applied in real space on slabs. Structures were converged on r²SCAN+rVV10's own forces, to 0.03 eV/Å unless a doubt says otherwise, by our optimiser, in which a learned potential only chooses the next point. Each energy is then a single point from a fresh start, with its total moment held at a whole number. Where a closed shell on a slab had orbitals that polarise easily, or a narrow gap, a start with opposed moments was tried too, and a triplet if that won, if the gap was narrow or, in r²SCAN+rVV10, if one atom had filled and empty levels close together. A molecule with a small gap was tried at other total moments. Other methods began from r²SCAN+rVV10's moments, and on a slab kept an open shell's total. The lowest state is given, and that search can miss a lower one. The values in HSE06-D3(BJ), rev-vdW-DF2 and RPBE are such single points on r²SCAN+rVV10's structures, and not those methods' own minima or saddles. RPBE has no dispersion term, so can put a state that dispersion binds, as it does a large adsorbed molecule, far too high. Short launches in RPBE start each run, seed its spins, and print the charges of r²SCAN+rVV10's orbitals, which they then hold still. Their energies and forces, of which VASP can warn, aren't used. HSE06's exact exchange is on VASP's coarser grid (PRECFOCK = Fast), which by an estimate puts about 1% of such cases off by 0.02 to 0.05 eV, or over 10% of a small value.", "search": "Paths were searched with the potential PET-MAD (PET-MAD-S 1.6, learned from r²SCAN without spin), with D3(BJ) added. From 2 choices of reacting atoms it relaxed 222 poses with the bonds half made, tried to climb from 33 of them to saddles, and drove the bonds from 42 other starts, and found 9 paths, repeats included. 2 of the lowest paths were then tried in DFT. The record gives one that runs downhill from the gas if there is one, and otherwise the lowest, preferring those without side reactions. Each saddle has a negative curvature in DFT, and was followed down on both sides. A lower path, or another reaction altogether, may exist. Any barrier between the gas and the path's start wasn't searched for in DFT. Beside those counts, a second search from 40 new starts, with another learned potential, offered DFT no further path. The lowest product was also sought by a second search, from new starts. Paths were only sought at the bonds that have a relay nearby, but products at any of the site's like bonds. Adsorbed forms were then sought again, by 232 relaxations on PET-MAD, this time also keeping those in which a proton passes to a base. Some began on the nearby NH₂ groups, which was only tried for hydrogen halides. DFT relaxed 2 of the new forms.", "zero_point_terms": "They are harmonic, from the vibrations of 15 atoms at and around the reacting bonds, with all the others held. DFT's are from central differences of 0.03 Å, which soften the turning of an X–H, so that a free H₂'s or HF's reads up to about 200i cm⁻¹. "}, "known_errors": ["Where 17 saddles from the same search were set against experiments, mostly for small molecules on silicon and metals, r²SCAN+rVV10's energy from the gas was off by 0.38 eV on average (70% of their mean size), and too low in 16. Against seven measured activation energies of eliminations from silanes, halodisilanes and germanes in the gas, r²SCAN+rVV10 with zero-point terms was off by 0.18 eV on average (8%), and missed our mark on the changes between like reactions (0.28 eV off, or about 100% of their mean size). On those molecules ωB97M-V (7%) and CCSD(T) (5%) met our marks. The highest step of one atom's removal didn't predict the measured activation energies of eight whole etches of Si and SiO₂, and missed our mark. Three of those, all by halogens or their atoms, had a stage for which no path to a stable product was found, and the other five were off by 0.8 eV on average (about 80%). These checks, and any counts of repeated searches, are from calculations in our DFT code, another code. The quickest 26 of 28 steps that were searched afresh in both codes had the same sort of outcome, though in one a search found only a part of the path. Their r²SCAN+rVV10 barriers and other energies differed by a mean 0.018 eV (under 2%), and by at most 0.05 eV but for two reaction energies (0.13 and 0.28 eV), whose searches probably found different products. The other 2 weren't compared.", "In a random 44 steps with a whole barrier, a harder search from another seed moved that by a mean 0.04 eV (3%), and lowered no highest saddle by over 0.05 eV, but in two it found only a barrier 0.3 or 0.5 eV (5 or 48%) higher. Of eight with a partial or stray path, it lowered one by 1.05 eV (75% of those barriers' mean). Of 11 with no barrier, it gave a saddle in one. ", "Energies are electronic ones, extrapolated to no smearing, with no zero-point, thermal or entropy terms and no spin–orbit coupling. They hold for this slab and coverage, and the slab's size wasn't varied for this case.", "A lower adsorbed form may still lie nearby. "], "doubts": ["This is one patch of 1.2 nm² of one glass, whose sites differ from each other and from other patches'. Its top has tetrahedra that share an edge, which may be unusually reactive.", "Some of these results are doubtful; see the notes after them."], "reacting_bonds": {"mechanism_searched": "The reacting Si atom gains F, and its N gains H. The proton goes by way of a neighbouring group of the surface, which takes it and gives up one of its own. The learned potential found no product in which those two stay apart, so they may keep a dative bond (···).", "site_and_mechanism": "by a relay", "bonds_to_form": ["Si62–F106", "N91–H107", "N68–H92"], "bonds_to_break": ["F106–H107", "N91–H92"], "bonds_free_to_break_or_stay": ["Si62–N68"]}, "outcome": "Two saddles were found on the path.", "values": [{"quantity": "barrier, for a later part of the step", "definition": "The energy of saddle 2 less that of the path's start. It's the path's largest rise from a minimum to a later saddle.", "eV": {"r²SCAN+rVV10": 1.55, "HSE06-D3(BJ)": 1.67, "rev-vdW-DF2": 1.47, "RPBE": 1.6}, "agreement": "The slab's 3 methods with dispersion span 0.20 eV, or 13% of r²SCAN+rVV10's value.", "zero_point_term_to_add_eV": {"r²SCAN+rVV10": 0.0}}, {"quantity": "saddle's energy from the gas, for a later part of the step", "definition": "The energy of saddle 2 less that of the reactants apart. It's negative where the saddle lies below the gas's level.", "eV": {"r²SCAN+rVV10": 0.62, "HSE06-D3(BJ)": 0.81, "rev-vdW-DF2": 0.55, "RPBE": 1.06}, "agreement": "The slab's 3 methods with dispersion agree on the sign, and span 0.26 eV, or 42% of r²SCAN+rVV10's value. RPBE, without dispersion, has the same sign as r²SCAN+rVV10.", "zero_point_term_to_add_eV": {"r²SCAN+rVV10": 0.12}}, {"quantity": "reverse barrier, for a part of the step, with further reactions", "definition": "The energy of saddle 2 less that of the path's end. It's the largest such rise on the way back from the path's end. It isn't that of the equation as written, since other bonds have changed too (in the path's end, Si46–N55 and N48–Si62 parted).", "eV": {"r²SCAN+rVV10": 3.58, "HSE06-D3(BJ)": 3.56, "rev-vdW-DF2": 3.26, "RPBE": 3.7}, "agreement": "The slab's 3 methods with dispersion span 0.32 eV, or 9% of r²SCAN+rVV10's value.", "zero_point_term_to_add_eV": {"r²SCAN+rVV10": -0.01}}, {"quantity": "adsorption energy", "definition": "The energy of the path's start less that of the reactants apart. It's negative where the gas binds, and includes a proton's move to a base. Only places near the reacting sites were searched.", "eV": {"r²SCAN+rVV10": -0.93, "HSE06-D3(BJ)": -0.86, "rev-vdW-DF2": -0.92, "RPBE": -0.54}, "agreement": "The slab's 3 methods with dispersion agree on the sign, and span 0.07 eV, or 8% of r²SCAN+rVV10's value. RPBE, without dispersion, has the same sign as r²SCAN+rVV10.", "zero_point_term_to_add_eV": {"r²SCAN+rVV10": 0.12}}, {"quantity": "reaction energy, with further reactions", "definition": "The energy of the path's end less that of the reactants apart. It's negative where the step releases energy. The product is the minimum in which this path ends, and may not be the lowest. It isn't that of the equation as written, since other bonds have changed too (in the path's end, Si46–N55 and N48–Si62 parted).", "eV": {"r²SCAN+rVV10": -2.96, "HSE06-D3(BJ)": -2.75, "rev-vdW-DF2": -2.71, "RPBE": -2.65}, "agreement": "The slab's 3 methods with dispersion agree on the sign, and span 0.25 eV, or 8% of r²SCAN+rVV10's value. RPBE, without dispersion, has the same sign as r²SCAN+rVV10.", "zero_point_term_to_add_eV": {"r²SCAN+rVV10": 0.13}}], "rate_constants": {"about": "log₁₀ of rates in s⁻¹ over one saddle at one site, by harmonic transition-state theory. Each takes its method's energies, and r²SCAN+rVV10's quantum vibrations of the atoms that the zero-point terms cover, with those under 50 cm⁻¹ raised to that. The spread is that of the methods with dispersion. It isn't the whole error, since tunnelling, other paths, anharmonic motion and the other atoms' entropy are left out. None is given where a barrier is too low for the theory, or from a molecule that the method binds by under 3kT. They haven't been checked against measurements, and aren't rates of growth or etching.", "tables": [{"of": "From the gas over saddle 2. It's for a free site and an ideal gas at 1 Torr, and holds while adsorbed molecules mostly desorb again. None is given where they would mostly fill the site. That saddle is only a later part's, and an earlier one may lie higher.", "rates": [{"celsius": 250, "log10_per_second": {"r²SCAN+rVV10": -4.6, "HSE06-D3(BJ)": -6.4, "rev-vdW-DF2": -3.9, "RPBE": -8.7}, "spread_in_decades": 2.5}, {"celsius": 600, "log10_per_second": {"r²SCAN+rVV10": -1.8, "HSE06-D3(BJ)": -2.9, "rev-vdW-DF2": -1.4, "RPBE": -4.3}, "spread_in_decades": 1.5}]}, {"of": "From the path's start over saddle 2. That saddle is only a later part's, and an earlier one may lie higher.", "rates": [{"celsius": 25, "log10_per_second": {"r²SCAN+rVV10": -13.4, "HSE06-D3(BJ)": -15.3, "rev-vdW-DF2": -12.0, "RPBE": -14.1}, "spread_in_decades": 3.3}, {"celsius": 250, "log10_per_second": {"r²SCAN+rVV10": -1.9, "HSE06-D3(BJ)": -3.0, "rev-vdW-DF2": -1.0, "RPBE": -2.3}, "spread_in_decades": 2.0}, {"celsius": 600, "log10_per_second": {"r²SCAN+rVV10": 4.3, "HSE06-D3(BJ)": 3.7, "rev-vdW-DF2": 4.8, "RPBE": 4.1}, "spread_in_decades": 1.1}]}]}, "notes": ["Where two minima follow each other on the path, the saddle between them wasn't located. They can differ in conformation or in bonding."], "states": {"about": "All of these are r²SCAN+rVV10's, unless a key names another method. An atom's number is its place in the cell, and a bonded neighbour is any atom within about 1.3 times the sum of the covalent radii, which at a saddle can be a mere contact. Energies count from the surface before the step, with any arriving gas far away. An imaginary wavenumber is from DFT's curvature along a direction that the optimiser's model gave, so its size is roughly a lower limit. Stiff vibrations are the harmonic ones above 1300 cm⁻¹, of the atoms around the reacting bonds alone. A slab's gap and edges are those of the whole thin slab at its k-points, surface states and underside included, so they aren't the material's own. Where a molecule has no bound empty level, its LUMO is a state of its box. The dipole is the whole cell's, and is positive where its positive end is on top. Bader's charges are from VASP's smooth valence density, in basins that critic2 found, and in tests lay up to 0.23 e from those of our DFT code (about 6% of Si's, and 10% of H's). ", "in_order": [{"state": "the surface before the step", "is": "a minimum", "lengths_Å": {"N68–H92": 2.81, "N91–H92": 1.02, "Si62–N68": 1.71}, "stiff_vibrations_per_cm": [1530, 1589, 3446, 3519, 3522, 3556, 3645], "bonded_neighbours_Å": {"Si62": "N68 1.71, N94 1.71, N56 1.81, N48 1.85", "N68": "H87 1.01, Si62 1.71, Si46 1.72", "N91": "H92 1.02, H93 1.02, Si61 1.74", "H92": "N91 1.02"}, "bader_charges_e": {"Si62": 3.07, "N68": -1.97, "N91": -1.64, "H92": 0.42}, "gap_eV": {"r²SCAN+rVV10": 3.74, "HSE06-D3(BJ)": 4.34}, "band_edges_from_the_vacuum_eV": {"r²SCAN+rVV10": {"highest_filled": -4.52, "lowest_empty": -0.78}, "HSE06-D3(BJ)": {"highest_filled": -5.17, "lowest_empty": -0.83}}, "dipole_e_Å": 0.48, "angles_deg": {"Si62–N68–Si46": 114}}, {"state": "the arriving gas", "is": "a molecule of HF", "lengths_Å": {"F106–H107": 0.92}, "stiff_vibrations_per_cm": [4055], "bonded_neighbours_Å": {"F106": "H107 0.92", "H107": "F106 0.92"}, "bader_charges_e": {"F106": -0.77, "H107": 0.77}, "homo_lumo_gap_eV": {"r²SCAN+rVV10": 9.72, "HSE06-D3(BJ)": 10.73}}, {"state": "the adsorbed complex", "is": "a minimum off the path, the lowest that was found with the gas whole, which may lie at another site", "energy_eV": -0.88, "lengths_Å": {"F106–H107": 1.01, "H107–N103": 1.55, "F106–H92": 2.01}, "stiff_vibrations_per_cm": [1539, 1596, 2462, 3413, 3451, 3494, 3508, 3592], "bonded_neighbours_Å": {"H92": "N91 1.02", "N103": "H105 1.02, H104 1.02, Si71 1.76", "F106": "H107 1.01", "H107": "F106 1.01"}, "bader_charges_e": {"H92": 0.46, "N103": -1.61, "F106": -0.82, "H107": 0.72, "sum over the atoms from the gas": -0.1}, "gap_eV": {"r²SCAN+rVV10": 3.8, "HSE06-D3(BJ)": 4.45}, "dipole_e_Å": 0.3}, {"state": "the path's start", "is": "a minimum", "energy_eV": -0.93, "lengths_Å": {"Si62–F106": 4.06, "N91–H107": 1.1, "N68–H92": 2.4, "F106–H107": 1.41, "N91–H92": 1.02, "Si62–N68": 1.71}, "bonded_neighbours_Å": {"Si62": "N94 1.70, N68 1.71, N56 1.81, N48 1.88", "N68": "H87 1.01, Si62 1.71, Si46 1.72", "N91": "H92 1.02, H93 1.05, H107 1.10, Si61 1.81", "H92": "N91 1.02", "F106": "none", "H107": "N91 1.10"}, "bader_charges_e": {"Si62": 3.06, "N68": -1.97, "N91": -1.62, "H92": 0.46, "F106": -0.82, "H107": 0.6, "sum over the atoms from the gas": -0.22}, "gap_eV": {"r²SCAN+rVV10": 3.86, "HSE06-D3(BJ)": 4.67}, "dipole_e_Å": 0.11}, {"state": "saddle 1", "is": "a saddle", "energy_eV": 0.04, "lengths_Å": {"Si62–F106": 3.87, "N91–H107": 1.04, "N68–H92": 1.22, "F106–H107": 1.7, "N91–H92": 1.49, "Si62–N68": 1.79}, "angles_deg": {"H107–F106–Si62": 52, "N68–Si62–F106": 104, "F106–H107–N91": 162, "H92–N91–H107": 121, "N91–H92–N68": 161, "Si62–N68–H92": 91}, "imaginary_wavenumber_per_cm": 878, "bonded_neighbours_Å": {"Si62": "N94 1.68, N56 1.79, N68 1.79, N48 1.86", "N68": "H87 1.02, H92 1.22, Si62 1.79, Si46 1.81", "N91": "H93 1.03, H107 1.04, Si61 1.74", "H92": "N68 1.22", "F106": "none", "H107": "N91 1.04"}, "bader_charges_e": {"Si62": 3.05, "N68": -1.85, "N91": -1.71, "H92": 0.5, "F106": -0.83, "H107": 0.54, "sum over the atoms from the gas": -0.29}, "gap_eV": {"r²SCAN+rVV10": 3.91, "HSE06-D3(BJ)": 4.77}, "dipole_e_Å": -0.05}, {"state": "intermediate 1", "is": "a minimum", "energy_eV": -0.08, "lengths_Å": {"Si62–F106": 3.9, "N91–H107": 1.03, "N68–H92": 1.04, "F106–H107": 1.69, "N91–H92": 2.13, "Si62–N68": 1.82}}, {"state": "intermediate 2", "is": "a minimum", "energy_eV": 0.1, "lengths_Å": {"Si62–F106": 3.49, "N91–H107": 1.01, "N68–H92": 1.04, "F106–H107": 2.67, "N91–H92": 2.2, "Si62–N68": 1.82}}, {"state": "saddle 2", "is": "a saddle", "energy_eV": 0.62, "lengths_Å": {"Si62–F106": 2.29, "N91–H107": 1.01, "N68–H92": 1.03, "F106–H107": 2.08, "N91–H92": 2.29, "Si62–N68": 1.84}, "angles_deg": {"H107–F106–Si62": 84, "N68–Si62–F106": 140, "F106–H107–N91": 121, "H92–N91–H107": 129, "N91–H92–N68": 128, "Si62–N68–H92": 103}, "bonded_neighbours_Å": {"Si62": "N94 1.75, N68 1.84, N56 1.85, N48 1.91, F106 2.29", "N68": "H87 1.02, H92 1.03, Si46 1.80, Si62 1.84", "N91": "H107 1.01, H93 1.02, Si61 1.72", "H92": "N68 1.03", "F106": "Si62 2.29", "H107": "N91 1.01"}, "bader_charges_e": {"Si62": 2.99, "N68": -1.75, "N91": -1.71, "H92": 0.5, "F106": -0.83, "H107": 0.47, "sum over the atoms from the gas": -0.37}, "gap_eV": {"r²SCAN+rVV10": 3.8, "HSE06-D3(BJ)": 4.57}, "dipole_e_Å": 0.24}, {"state": "the path's end", "is": "a minimum", "energy_eV": -2.96, "lengths_Å": {"Si62–F106": 1.62, "N91–H107": 1.01, "N68–H92": 1.02, "F106–H107": 1.88, "N91–H92": 2.69, "Si62–N68": 1.73}, "stiff_vibrations_per_cm": [1558, 1570, 3226, 3398, 3501, 3553, 3621, 3651], "bonded_neighbours_Å": {"Si62": "F106 1.62, N94 1.69, N56 1.70, N68 1.73", "N68": "H92 1.02, Si62 1.73, Si46 1.75", "N91": "H107 1.01, H93 1.01, Si61 1.72", "H92": "N68 1.02", "F106": "Si62 1.62", "H107": "N91 1.01"}, "bader_charges_e": {"Si62": 3.16, "N68": -1.97, "N91": -1.69, "H92": 0.45, "F106": -0.87, "H107": 0.49, "sum over the atoms from the gas": -0.38}, "gap_eV": {"r²SCAN+rVV10": 4.04, "HSE06-D3(BJ)": 4.65}, "dipole_e_Å": 0.35, "other_bonds_since_the_reactants": "Si46–N48 and N55–H87 formed, and Si46–N55, N48–Si62 and N68–H87 parted"}]}, "structures": {"about": "Positions in Å of the reacting groups and the atoms that hold them, with the vacuum along +z. The minima and saddles are r²SCAN+rVV10's. The slab is periodic in its plane, so two bonded atoms may be printed a cell apart.", "the path's start": "Si46 7.83 -0.50 11.50; N48 7.79 2.49 11.47; N56 4.73 1.26 12.23; Si61 9.45 2.73 12.24; Si62 6.43 1.79 12.56; N68 7.39 0.41 12.89; H87 7.24 -0.18 13.69; N91 9.08 2.85 14.00; H92 8.44 2.09 14.25; H93 9.98 2.63 14.50; N94 6.18 2.83 13.88; F106 7.85 4.87 14.80; H107 8.62 3.77 14.39", "saddle 1": "Si46 7.85 -0.49 11.50; N48 7.78 2.46 11.45; N56 4.73 1.26 12.20; Si61 9.45 2.71 12.27; Si62 6.37 1.88 12.52; N68 7.42 0.49 12.96; H87 7.07 -0.16 13.66; N91 8.94 2.47 13.91; H92 8.19 1.23 13.53; H93 9.74 2.17 14.49; N94 6.10 2.90 13.82; F106 7.77 4.79 14.65; H107 8.46 3.26 14.37", "saddle 2": "Si46 7.84 -0.53 11.44; N48 7.81 2.41 11.47; N56 4.78 1.30 12.21; Si61 9.43 2.75 12.30; Si62 6.43 1.94 12.72; N68 7.38 0.37 12.92; H87 6.88 -0.29 13.53; N91 8.90 2.80 13.93; H92 8.20 0.66 13.47; H93 9.63 2.58 14.60; N94 6.03 2.04 14.42; F106 6.67 4.18 13.10; H107 8.35 3.61 14.19", "the path's end": "Si46 7.72 0.43 11.25; N48 8.11 2.15 11.17; N56 4.55 1.11 12.37; Si61 9.53 2.67 12.17; Si62 5.82 1.01 13.50; N68 7.29 0.27 12.94; H87 8.01 -1.50 13.28; N91 8.87 3.14 13.69; H92 8.07 0.58 13.53; H93 9.52 3.13 14.46; N94 5.41 0.24 14.95; F106 6.09 2.56 13.89; H107 7.94 2.85 13.98"}, "notes_on_the_results": {"doubts": ["At the path's start F106–H107 parted already. No saddle was located for that, and one may lie higher.", "By the path's end, Si46–N55, N48–Si62 and N68–H87 parted too. The equation doesn't show that, and the energies include it."]}, "run_times": ["search for the lowest product with the learned potential PET-MAD and D3(BJ), 3 runs (107 atoms): 417 to 784 s each on 16 vCPUs (AMD EPYC).", "search for the step's paths with the learned potential PET-MAD and D3(BJ) (107 atoms): 11,010 s on 16 vCPUs (AMD EPYC).", "starts for a second search with the learned potential PET-MAD and D3(BJ) (107 atoms): 572 s on 8 vCPUs (AMD EPYC).", "searches for saddles and their ends with a learned potential, and not DFT (107 atoms): 232 s on one shared H100.", "r²SCAN+rVV10 relaxation in VASP, with the learned potential PET-MAD choosing the steps, 13 runs (105 to 107 atoms): 152 to 718 s each on 32 vCPUs (AMD EPYC, Intel Xeon).", "r²SCAN+rVV10 single point in VASP, after a rough start in RPBE, 19 runs (105 to 107 atoms): 155 to 256 s each on 32 vCPUs (AMD EPYC, Intel Xeon).", "r²SCAN+rVV10 relaxation of a molecule in VASP, with the learned potential PET-MAD choosing the steps (2 atoms): 112 s on 8 vCPUs (AMD EPYC).", "r²SCAN+rVV10 single point of a molecule in VASP, after a rough start in RPBE (2 atoms): 94 s on 8 vCPUs (AMD EPYC).", "r²SCAN+rVV10 search for saddles and their ends in VASP, with the learned potential PET-MAD choosing the steps (107 atoms): 3,855 s on 32 vCPUs (AMD EPYC).", "first guesses at the step's saddles with the learned potential PET-MAD and D3(BJ) (107 atoms): 411 s on 16 vCPUs (AMD EPYC).", "relaxations with a learned potential, and not DFT (107 atoms): 63 s on one shared H100.", "rev-vdW-DF2 single point of a molecule in VASP, after a rough start in RPBE (2 atoms): 34 s on 8 vCPUs (AMD EPYC).", "RPBE single point of a molecule in VASP, after a rough start in RPBE (2 atoms): 20 s on 8 vCPUs (AMD EPYC).", "HSE06-D3(BJ) single point of a molecule in VASP, after a rough start in RPBE (2 atoms): 30 s on 8 vCPUs (AMD EPYC).", "rev-vdW-DF2 single point in VASP, after a rough start in RPBE, 6 runs (105 to 107 atoms): 105 to 194 s each on 16 vCPUs (AMD EPYC).", "RPBE single point in VASP, after a rough start in RPBE, 6 runs (105 to 107 atoms): 84 to 127 s each on 16 vCPUs (AMD EPYC).", "HSE06-D3(BJ) single point in VASP, after a rough start in RPBE, 6 runs (105 to 107 atoms): 155 to 276 s each on 32 vCPUs (AMD EPYC, Intel Xeon).", "r²SCAN+rVV10 force constants by finite differences in VASP, 6 runs (105 to 107 atoms): 2,833 to 6,435 s each on 32 vCPUs (AMD EPYC).", "r²SCAN+rVV10 force constants by finite differences in VASP (2 atoms): 263 s on 8 vCPUs (AMD EPYC).", "search for adsorbed complexes with the learned potential PET-MAD and D3(BJ), 2 runs (107 atoms): 691 to 726 s each on 16 vCPUs (Intel Xeon)."]}